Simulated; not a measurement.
{"formula": "YPt2Zn4", "space_group": "P4_2/mnm", "property": "Bader charges", "method": {"name": "r²SCAN, with Bader's analysis of the density", "program": "our DFT code", "known_error": "In our tests on over 100 crystals, our DFT code's and VASP's mean charges of an element differed by 0.01 e in the median, and by about 0.3 e at most, in perchlorates, where our DFT code's match a calculation with all the electrons."}, "notes": ["A Bader charge is not an oxidation state: in a salt it's usually smaller, and in an alloy it also counts how the atoms share the space.", "Our own script averages the atoms' charges, and gives any maximum of the density on a bond between two like atoms of a non-metal or metalloid to those atoms.", "Electrons between the atoms, as in an electride, count as an atom's unless the density has a maximum there.", "The values leave out spin–orbit coupling."], "structure": {"cell": {"a": 7.424, "c": 4.248}, "sites": [["Y", "2a", 0, 0, 0], ["Pt", "4f", 0.2848, 0.2848, 0], ["Zn", "8i", 0.1454, 0.5992, 0]], "relaxed_in": "r²SCAN", "starting_structure": "a calculated one from the Alexandria database"}, "values": {"mean_charges_e": {"Y": 1.85, "Pt": -1.48, "Zn": 0.28}, "mean_basin_volumes_Å3": {"Y": 15.2, "Pt": 24.6, "Zn": 13.2}}, "ground_state": {"method": "r²SCAN", "program": "our DFT code", "energy_above_hull_meV_per_atom": 0, "magnetic_order": "none"}, "run_times": {"this_property": ["Our DFT code, r²SCAN single point with Bader charges (14 atoms, 384 k-points): 42 s on 4 vCPUs (AMD EPYC)."]}}